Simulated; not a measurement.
{"material": "amorphous Ta₀.₈La₀.₂O₂.₃ on Ge", "family": "amorphous insulators on silicon, germanium and other cubic channels", "design": {"channel": "Ge", "host": "Ta", "guest": "La", "share": 0.2, "nitrogen": 0}, "what": "one periodic stack of amorphous Ta₀.₈La₀.₂O₂.₃ and Ge(001), with two interfaces", "formula": "La7Ta29Ge88O99", "method": "A stack is periodic, with two abrupt interfaces on Ge(001), and has no native oxide, interlayer, hydrogen or fixed charge. The insulator has just enough extra anions to take the electrons of the faces' cut bonds. The insulator was melted and quenched between the faces by the learned potential PET-MAD, with every mass set to 25 u, under restraints that keep the channel whole, its back bonds free of anions, the anions apart and the film unpolarised. Then r²SCAN relaxed it for up to about eight steps at one k-point, with the channel's inner planes held, and lined up the two sides by the potentials at their atoms. The insulator's edges are medians over 6 cells of the glass alone, which PET-MAD quenched and r²SCAN relaxed. They are from PBE0 with 1/ε∞ of exact exchange, in one snapshot of PET-MAD's zero-point and 300 K vibrations. The channel's edges are HSE06's at r²SCAN's lattice, with the valence edge raised as spin–orbit coupling raises r²SCAN's. The code is our DFT code, but for the channel's lattice and spin–orbit shift and the glass's ε∞, which are VASP's.", "check_against_measurements": {"summary": "This method failed its check, against internal photoemission from one group on 12 channels and photoemission from seven groups on silicon. Between channels, a change in the insulator's conduction edge over the channel's valence edge was 0.68 eV off (root mean square), where 0.5 was allowed and predicting no change gives 0.70. A change of insulator was 0.69 eV off for electrons, against 0.64, and 0.87 for holes, against 0.92. Without silica, both were about twice as far off as predicting no change. Against internal photoemission, the conduction edges of insulators other than silica lay 0.5 eV too low on silicon, on average, and 0.5 eV too high on germanium. Barriers for holes were 0.7 eV too high on average, and Al₂O₃'s and HfO₂'s on silicon 0.9 to 2.3 eV too high. Nine of the alloy channels weren't compared, SiGe among them. The channel's gap, which the barrier for electrons subtracts, is unchecked, as are the density, the permittivity and the bonds.", "properties": {}}, "caveats": ["The potential feels no long-range field, and it sets where the ions near the interface end up, and so the interface's dipole. Melting eight pairs again in r²SCAN moved their mean barriers by up to 0.7 eV, and the standard errors leave that out.", "A stack has a gap if r²SCAN gives it over 0.3 eV at its one k-point. The others are averaged in, and the mean is unsound if they are the majority.", "By our own rule, a cell is partly crystallised if its cations' strongest Bragg peak is over half a perfect crystal's. Glassy ones have 0.15 to 0.4 of it, and some lie between.", "The hybrid's gaps of these glasses can miss those of real films by about 2 eV either way. Silica's is 9.9 eV against a measured 8.9 (Afanas'ev and Stesmans, 2000)."], "this_stack": {"electron_barrier_ev": 1.851, "hole_barrier_ev": 3.22, "r2scan_gap_at_one_k_point_ev": 0.993}, "mean_of_all_stacks": {"electron_barrier_ev": 2.191, "hole_barrier_ev": 2.88, "percent_with_a_gap": 100.0}, "partly_crystallised": false, "strongest_bragg_peak_of_the_cations": 0.275, "mean_atom_of_the_channel_faces": {"bonds_to_insulator_anions": 2.125, "bonds_to_insulator_cations": 0.0, "bonds_along_the_face": 0.0, "share_with_under_four_bonds": 0.0}, "largest_force_left_ev_angstrom": 0.706, "quench_ps": 13.8, "structure_from_learned_potential": {"lattice_angstrom": [[11.361, 0.0, 0.0], [0.0, 11.361, 0.0], [0.0, 0.0, 34.013]], "sites_fractional": [["Ge", 0.0301, 0.0127, 0.4184], ["Ge", 0.2291, 0.2288, 0.4168], ["Ge", 0.0186, 0.5277, 0.4146], ["Ge", 0.2257, 0.736, 0.413], ["Ge", 0.5234, 0.0071, 0.4195], ["Ge", 0.7217, 0.2247, 0.4171], ["Ge", 0.5214, 0.5264, 0.4152], ["Ge", 0.7458, 0.7263, 0.414], ["Ge", 0.1243, 0.3746, 0.3768], ["Ge", 0.3778, 0.1187, 0.3787], ["Ge", 0.1251, 0.8779, 0.3722], ["Ge", 0.3749, 0.6281, 0.3751], ["Ge", 0.6193, 0.3715, 0.376], ["Ge", 0.8769, 0.1209, 0.3797], ["Ge", 0.6317, 0.8737, 0.3765], ["Ge", 0.8796, 0.6235, 0.3709], ["Ge", 0.9965, 0.2498, 0.3359], ["Ge", 0.2544, 0.0017, 0.334], ["Ge", 0.0003, 0.7532, 0.3321], ["Ge", 0.251, 0.4985, 0.3348], ["Ge", 0.4954, 0.2475, 0.335], ["Ge", 0.7543, 0.0002, 0.3353], ["Ge", 0.5012, 0.7534, 0.3345], ["Ge", 0.7482, 0.4949, 0.334], ["Ge", 0.125, 0.125, 0.2923], ["Ge", 0.375, 0.375, 0.2923], ["Ge", 0.125, 0.625, 0.2923], ["Ge", 0.375, 0.875, 0.2923], ["Ge", 0.625, 0.125, 0.2923], ["Ge", 0.875, 0.375, 0.2923], ["Ge", 0.625, 0.625, 0.2923], ["Ge", 0.875, 0.875, 0.2923], ["Ge", 0.0, 0.0, 0.2505], ["Ge", 0.25, 0.25, 0.2505], ["Ge", 0.0, 0.5, 0.2505], ["Ge", 0.25, 0.75, 0.2505], ["Ge", 0.5, 0.0, 0.2505], ["Ge", 0.75, 0.25, 0.2505], ["Ge", 0.5, 0.5, 0.2505], ["Ge", 0.75, 0.75, 0.2505], ["Ge", 0.125, 0.375, 0.2088], ["Ge", 0.375, 0.125, 0.2088], ["Ge", 0.125, 0.875, 0.2088], ["Ge", 0.375, 0.625, 0.2088], ["Ge", 0.625, 0.375, 0.2088], ["Ge", 0.875, 0.125, 0.2088], ["Ge", 0.625, 0.875, 0.2088], ["Ge", 0.875, 0.625, 0.2088], ["Ge", 0.0, 0.25, 0.167], ["Ge", 0.25, 0.0, 0.167], ["Ge", 0.0, 0.75, 0.167], ["Ge", 0.25, 0.5, 0.167], ["Ge", 0.5, 0.25, 0.167], ["Ge", 0.75, 0.0, 0.167], ["Ge", 0.5, 0.75, 0.167], ["Ge", 0.75, 0.5, 0.167], ["Ge", 0.125, 0.125, 0.1253], ["Ge", 0.375, 0.375, 0.1253], ["Ge", 0.125, 0.625, 0.1253], ["Ge", 0.375, 0.875, 0.1253], ["Ge", 0.625, 0.125, 0.1253], ["Ge", 0.875, 0.375, 0.1253], ["Ge", 0.625, 0.625, 0.1253], ["Ge", 0.875, 0.875, 0.1253], ["Ge", 0.0061, 0.9952, 0.0832], ["Ge", 0.254, 0.2438, 0.0823], ["Ge", 0.0009, 0.5022, 0.085], ["Ge", 0.2473, 0.7505, 0.0825], ["Ge", 0.4983, 0.0014, 0.0813], ["Ge", 0.7419, 0.2571, 0.0835], ["Ge", 0.5052, 0.4983, 0.0806], ["Ge", 0.7498, 0.7461, 0.0817], ["Ge", 0.1424, 0.3915, 0.0467], ["Ge", 0.3684, 0.1157, 0.0354], ["Ge", 0.1203, 0.865, 0.0368], ["Ge", 0.3726, 0.6243, 0.0422], ["Ge", 0.6256, 0.3724, 0.0338], ["Ge", 0.8824, 0.1358, 0.0498], ["Ge", 0.6305, 0.8801, 0.0408], ["Ge", 0.8723, 0.6123, 0.041], ["Ge", 0.004, 0.2715, 0.0131], ["Ge", 0.25, 0.9691, 0.9884], ["Ge", 0.0171, 0.7066, 0.9981], ["Ge", 0.2598, 0.4976, 0.9948], ["Ge", 0.4658, 0.271, 0.9943], ["Ge", 0.7737, 0.0094, 0.0078], ["Ge", 0.4778, 0.7716, 0.0029], ["Ge", 0.7939, 0.4634, 0.9928], ["O", 0.2736, 0.8172, 0.4538], ["O", 0.3558, 0.8467, 0.974], ["Ta", 0.0969, 0.6298, 0.8244], ["Ta", 0.4295, 0.7311, 0.6887], ["O", 0.0731, 0.1441, 0.7401], ["O", 0.1165, 0.6921, 0.5945], ["O", 0.9203, 0.374, 0.737], ["O", 0.1272, 0.1243, 0.4356], ["Ta", 0.3863, 0.8315, 0.4955], ["O", 0.3496, 0.3679, 0.9818], ["O", 0.9173, 0.5975, 0.854], ["O", 0.0934, 0.9297, 0.7707], ["O", 0.0898, 0.0187, 0.8425], ["O", 0.4823, 0.0317, 0.8176], ["O", 0.7705, 0.2905, 0.4615], ["O", 0.6209, 0.1196, 0.4359], ["O", 0.2606, 0.2434, 0.6215], ["O", 0.0328, 0.6904, 0.517], ["O", 0.192, 0.0078, 0.9411], ["O", 0.68, 0.0658, 0.6586], ["Ta", 0.2531, 0.4976, 0.7412], ["O", 0.6441, 0.6803, 0.8351], ["Ta", 0.4116, 0.5506, 0.615], ["O", 0.5328, 0.035, 0.7288], ["Ta", 0.5717, 0.3673, 0.8731], ["O", 0.8858, 0.9061, 0.7267], ["O", 0.2285, 0.6299, 0.7923], ["O", 0.9388, 0.4892, 0.4575], ["O", 0.7968, 0.7527, 0.8857], ["O", 0.4832, 0.8809, 0.6743], ["O", 0.1061, 0.1841, 0.9859], ["O", 0.5063, 0.0222, 0.9006], ["O", 0.323, 0.1, 0.6785], ["Ta", 0.3431, 0.705, 0.9283], ["O", 0.8652, 0.8732, 0.8305], ["O", 0.9178, 0.3642, 0.9803], ["O", 0.1962, 0.778, 0.9196], ["O", 0.4617, 0.2414, 0.8629], ["O", 0.8366, 0.2827, 0.8044], ["O", 0.1636, 0.4711, 0.5182], ["O", 0.002, 0.9308, 0.4612], ["O", 0.8155, 0.7513, 0.4596], ["O", 0.7446, 0.8523, 0.6767], ["O", 0.2937, 0.5585, 0.9442], ["Ta", 0.9381, 0.5329, 0.7498], ["Ta", 0.8186, 0.013, 0.6843], ["O", 0.4683, 0.5019, 0.4623], ["O", 0.7085, 0.7851, 0.9554], ["La", 0.6431, 0.6347, 0.9118], ["O", 0.1512, 0.3552, 0.9217], ["O", 0.7531, 0.9967, 0.9094], ["La", 0.269, 0.3567, 0.8519], ["O", 0.6474, 0.6125, 0.4272], ["O", 0.1066, 0.7799, 0.849], ["Ta", 0.8391, 0.8489, 0.9321], ["Ta", 0.1484, 0.0913, 0.7953], ["O", 0.8651, 0.8804, 0.5313], ["Ta", 0.6297, 0.1105, 0.9244], ["O", 0.8089, 0.5522, 0.7897], ["O", 0.4206, 0.4086, 0.6386], ["Ta", 0.167, 0.6237, 0.5462], ["O", 0.2944, 0.9455, 0.8671], ["Ta", 0.2781, 0.3519, 0.5121], ["O", 0.5108, 0.6528, 0.6471], ["O", 0.2762, 0.8086, 0.693], ["O", 0.0096, 0.16, 0.9065], ["O", 0.1538, 0.5384, 0.8657], ["Ta", 0.9357, 0.8893, 0.7789], ["Ta", 0.9361, 0.8091, 0.4935], ["O", 0.9525, 0.0325, 0.6583], ["Ta", 0.5281, 0.5474, 0.5155], ["O", 0.5858, 0.7042, 0.7198], ["O", 0.9792, 0.9257, 0.9017], ["La", 0.1478, 0.9859, 0.6971], ["O", 0.4658, 0.4625, 0.8433], ["O", 0.7118, 0.4452, 0.8546], ["Ta", 0.135, 0.9016, 0.8861], ["Ta", 0.8239, 0.4207, 0.4907], ["O", 0.2801, 0.7119, 0.523], ["La", 0.0084, 0.512, 0.9213], ["O", 0.4335, 0.8211, 0.7693], ["O", 0.2815, 0.0363, 0.757], ["O", 0.8815, 0.9387, 0.9794], ["O", 0.0951, 0.5506, 0.7295], ["O", 0.4944, 0.6918, 0.9577], ["O", 0.4829, 0.9287, 0.4615], ["Ta", 0.8041, 0.7098, 0.8283], ["O", 0.3792, 0.5988, 0.73], ["O", 0.5048, 0.7096, 0.5042], ["Ta", 0.3436, 0.2688, 0.6662], ["O", 0.5191, 0.5673, 0.5706], ["O", 0.6869, 0.5079, 0.5084], ["Ta", 0.7398, 0.7515, 0.7193], ["O", 0.6897, 0.1023, 0.977], ["O", 0.2501, 0.2194, 0.5383], ["O", 0.6872, 0.2218, 0.8886], ["O", 0.8957, 0.366, 0.5314], ["O", 0.2894, 0.4105, 0.7843], ["O", 0.3012, 0.6412, 0.6499], ["Ta", 0.4342, 0.9825, 0.7673], ["La", 0.4483, 0.6491, 0.8079], ["O", 0.2753, 0.172, 0.8955], ["O", 0.0189, 0.4809, 0.8003], ["O", 0.9411, 0.3699, 0.8751], ["O", 0.9578, 0.7284, 0.9497], ["O", 0.0576, 0.2272, 0.8056], ["O", 0.3518, 0.9403, 0.5317], ["O", 0.4143, 0.6915, 0.8805], ["La", 0.2912, 0.0651, 0.5871], ["O", 0.1082, 0.5822, 0.9838], ["Ta", 0.5131, 0.0542, 0.6661], ["O", 0.118, 0.6366, 0.4324], ["O", 0.8444, 0.6233, 0.7128], ["O", 0.2825, 0.5397, 0.5798], ["Ta", 0.3911, 0.0802, 0.8638], ["O", 0.9731, 0.7109, 0.7857], ["Ta", 0.866, 0.4266, 0.8323], ["O", 0.4267, 0.4079, 0.526], ["O", 0.0509, 0.7912, 0.6745], ["O", 0.2807, 0.1567, 0.8208], ["O", 0.7917, 0.5249, 0.9456], ["Ta", 0.1444, 0.1939, 0.9311], ["O", 0.5107, 0.2107, 0.9488], ["O", 0.8316, 0.1438, 0.7212], ["Ta", 0.9291, 0.2117, 0.7598], ["O", 0.2811, 0.3052, 0.4586], ["O", 0.2025, 0.9157, 0.6257], ["O", 0.267, 0.3749, 0.7034], ["La", 0.8845, 0.0933, 0.8604], ["O", 0.5533, 0.4406, 0.919], ["O", 0.5035, 0.2238, 0.673], ["O", 0.8995, 0.0574, 0.7891], ["O", 0.4694, 0.0488, 0.6141], ["Ta", 0.1729, 0.7636, 0.6431], ["O", 0.7619, 0.7887, 0.7735]]}, "structure_after_r2scan": {"lattice_angstrom": [[11.361, 0.0, 0.0], [0.0, 11.361, 0.0], [0.0, 0.0, 34.013]], "sites_fractional": [["Ge", 0.0348, 0.0176, 0.4191], ["Ge", 0.2324, 0.2325, 0.4152], ["Ge", 0.0204, 0.528, 0.4145], ["Ge", 0.226, 0.737, 0.4121], ["Ge", 0.5275, 0.0097, 0.4166], ["Ge", 0.7233, 0.2258, 0.4177], ["Ge", 0.5134, 0.5241, 0.42], ["Ge", 0.7383, 0.724, 0.4156], ["Ge", 0.1238, 0.3748, 0.3762], ["Ge", 0.3774, 0.1191, 0.3779], ["Ge", 0.1239, 0.8796, 0.3725], ["Ge", 0.375, 0.6258, 0.3764], ["Ge", 0.6179, 0.3743, 0.3786], ["Ge", 0.878, 0.1222, 0.3805], ["Ge", 0.6334, 0.8728, 0.3756], ["Ge", 0.8763, 0.6239, 0.3728], ["Ge", 0.9963, 0.2496, 0.3352], ["Ge", 0.2539, 0.0013, 0.3331], ["Ge", 0.9981, 0.7526, 0.3324], ["Ge", 0.2515, 0.4987, 0.3344], ["Ge", 0.4973, 0.2492, 0.335], ["Ge", 0.7563, 0.0005, 0.3347], ["Ge", 0.5006, 0.7513, 0.3345], ["Ge", 0.747, 0.495, 0.3344], ["Ge", 0.125, 0.125, 0.2923], ["Ge", 0.375, 0.375, 0.2923], ["Ge", 0.125, 0.625, 0.2923], ["Ge", 0.375, 0.875, 0.2923], ["Ge", 0.625, 0.125, 0.2923], ["Ge", 0.875, 0.375, 0.2923], ["Ge", 0.625, 0.625, 0.2923], ["Ge", 0.875, 0.875, 0.2923], ["Ge", 0.0, 0.0, 0.2505], ["Ge", 0.25, 0.25, 0.2505], ["Ge", 0.0, 0.5, 0.2505], ["Ge", 0.25, 0.75, 0.2505], ["Ge", 0.5, 0.0, 0.2505], ["Ge", 0.75, 0.25, 0.2505], ["Ge", 0.5, 0.5, 0.2505], ["Ge", 0.75, 0.75, 0.2505], ["Ge", 0.125, 0.375, 0.2088], ["Ge", 0.375, 0.125, 0.2088], ["Ge", 0.125, 0.875, 0.2088], ["Ge", 0.375, 0.625, 0.2088], ["Ge", 0.625, 0.375, 0.2088], ["Ge", 0.875, 0.125, 0.2088], ["Ge", 0.625, 0.875, 0.2088], ["Ge", 0.875, 0.625, 0.2088], ["Ge", 0.0, 0.25, 0.167], ["Ge", 0.25, 0.0, 0.167], ["Ge", 0.0, 0.75, 0.167], ["Ge", 0.25, 0.5, 0.167], ["Ge", 0.5, 0.25, 0.167], ["Ge", 0.75, 0.0, 0.167], ["Ge", 0.5, 0.75, 0.167], ["Ge", 0.75, 0.5, 0.167], ["Ge", 0.125, 0.125, 0.1253], ["Ge", 0.375, 0.375, 0.1253], ["Ge", 0.125, 0.625, 0.1253], ["Ge", 0.375, 0.875, 0.1253], ["Ge", 0.625, 0.125, 0.1253], ["Ge", 0.875, 0.375, 0.1253], ["Ge", 0.625, 0.625, 0.1253], ["Ge", 0.875, 0.875, 0.1253], ["Ge", 0.0035, 0.9971, 0.0832], ["Ge", 0.253, 0.2465, 0.0828], ["Ge", 0.0001, 0.504, 0.0847], ["Ge", 0.2456, 0.7502, 0.0822], ["Ge", 0.5029, 0.9994, 0.0833], ["Ge", 0.7392, 0.2576, 0.0843], ["Ge", 0.4993, 0.5018, 0.0816], ["Ge", 0.7484, 0.7474, 0.083], ["Ge", 0.1343, 0.387, 0.0454], ["Ge", 0.3798, 0.1204, 0.0399], ["Ge", 0.1204, 0.871, 0.0362], ["Ge", 0.3542, 0.6084, 0.0412], ["Ge", 0.6205, 0.3774, 0.036], ["Ge", 0.8745, 0.1341, 0.0496], ["Ge", 0.6287, 0.8762, 0.0409], ["Ge", 0.873, 0.6207, 0.0418], ["Ge", 0.9901, 0.2707, 0.0123], ["Ge", 0.2687, 0.9815, 0.9971], ["Ge", 0.0124, 0.7161, 0.9972], ["Ge", 0.2362, 0.4794, 0.9879], ["Ge", 0.4703, 0.2703, 0.9958], ["Ge", 0.7686, 0.0055, 0.0078], ["Ge", 0.4713, 0.7613, 0.0096], ["Ge", 0.7839, 0.473, 0.9968], ["O", 0.2806, 0.8174, 0.4524], ["O", 0.3618, 0.853, 0.9804], ["Ta", 0.1044, 0.6161, 0.8258], ["Ta", 0.4227, 0.754, 0.6937], ["O", 0.058, 0.1608, 0.7403], ["O", 0.1143, 0.697, 0.5959], ["O", 0.9139, 0.3838, 0.7392], ["O", 0.1327, 0.1288, 0.4367], ["Ta", 0.3921, 0.8414, 0.4936], ["O", 0.3423, 0.3491, 0.9821], ["O", 0.9318, 0.5958, 0.855], ["O", 0.0749, 0.9437, 0.7641], ["O", 0.0837, 0.01, 0.8363], ["O", 0.4552, 0.0273, 0.8152], ["O", 0.7736, 0.2871, 0.4628], ["O", 0.6202, 0.122, 0.4358], ["O", 0.2705, 0.2541, 0.614], ["O", 0.0331, 0.6948, 0.5173], ["O", 0.2467, 0.0587, 0.9532], ["O", 0.6718, 0.0754, 0.6568], ["Ta", 0.2569, 0.4954, 0.738], ["O", 0.648, 0.6944, 0.8341], ["Ta", 0.4314, 0.5816, 0.6167], ["O", 0.5216, 0.0681, 0.7286], ["Ta", 0.5833, 0.3786, 0.8647], ["O", 0.8471, 0.9212, 0.7292], ["O", 0.2455, 0.5931, 0.7973], ["O", 0.9423, 0.4888, 0.4578], ["O", 0.8027, 0.7462, 0.8866], ["O", 0.4853, 0.8998, 0.6782], ["O", 0.077, 0.1776, 0.983], ["O", 0.5114, 0.0449, 0.8963], ["O", 0.3226, 0.1235, 0.6782], ["Ta", 0.3437, 0.7174, 0.933], ["O", 0.8912, 0.8572, 0.8326], ["O", 0.9002, 0.3695, 0.9824], ["O", 0.2019, 0.8056, 0.923], ["O", 0.4756, 0.2523, 0.8497], ["O", 0.8206, 0.2897, 0.8057], ["O", 0.1996, 0.4939, 0.5175], ["O", 0.0066, 0.9333, 0.4618], ["O", 0.8113, 0.7561, 0.4604], ["O", 0.7482, 0.8552, 0.6726], ["O", 0.2897, 0.5694, 0.9454], ["Ta", 0.9423, 0.5488, 0.7508], ["Ta", 0.8078, 0.0216, 0.6821], ["O", 0.459, 0.4996, 0.4683], ["O", 0.696, 0.8134, 0.9492], ["La", 0.6336, 0.6459, 0.9114], ["O", 0.1476, 0.3819, 0.9474], ["O", 0.7677, 0.0155, 0.9068], ["La", 0.2906, 0.3803, 0.8404], ["O", 0.634, 0.6186, 0.432], ["O", 0.1288, 0.77, 0.8476], ["Ta", 0.8371, 0.8618, 0.9296], ["Ta", 0.1372, 0.1018, 0.7929], ["O", 0.8689, 0.885, 0.5316], ["Ta", 0.6345, 0.1233, 0.9228], ["O", 0.8127, 0.5539, 0.7916], ["O", 0.4239, 0.4341, 0.6361], ["Ta", 0.1741, 0.6439, 0.5461], ["O", 0.2811, 0.9804, 0.8748], ["Ta", 0.3103, 0.3752, 0.5056], ["O", 0.5189, 0.6727, 0.655], ["O", 0.2718, 0.8338, 0.693], ["O", 0.0702, 0.1776, 0.9014], ["O", 0.15, 0.5224, 0.8685], ["Ta", 0.9213, 0.9108, 0.7808], ["Ta", 0.9352, 0.8129, 0.4931], ["O", 0.9469, 0.046, 0.6592], ["Ta", 0.5411, 0.5549, 0.5209], ["O", 0.594, 0.7215, 0.7271], ["O", 0.9909, 0.9403, 0.9034], ["La", 0.1414, 0.0082, 0.6929], ["O", 0.486, 0.4753, 0.8296], ["O", 0.7255, 0.4687, 0.8572], ["Ta", 0.1346, 0.8996, 0.8813], ["Ta", 0.8295, 0.4181, 0.4911], ["O", 0.2651, 0.7585, 0.5261], ["La", 0.9908, 0.5149, 0.9246], ["O", 0.4198, 0.833, 0.7567], ["O", 0.2687, 0.0544, 0.7551], ["O", 0.8783, 0.9338, 0.98], ["O", 0.0999, 0.5494, 0.73], ["O", 0.4937, 0.6911, 0.9626], ["O", 0.4938, 0.9231, 0.4578], ["Ta", 0.8129, 0.7048, 0.8293], ["O", 0.3821, 0.6052, 0.7311], ["O", 0.4958, 0.7125, 0.5074], ["Ta", 0.3477, 0.2874, 0.659], ["O", 0.5504, 0.5872, 0.5752], ["O", 0.6958, 0.5118, 0.509], ["Ta", 0.7477, 0.7656, 0.7185], ["O", 0.6868, 0.0955, 0.9757], ["O", 0.2702, 0.244, 0.5307], ["O", 0.6903, 0.2404, 0.8882], ["O", 0.9033, 0.3665, 0.5318], ["O", 0.2844, 0.3784, 0.7734], ["O", 0.3098, 0.6685, 0.6517], ["Ta", 0.4214, 0.997, 0.7627], ["La", 0.4765, 0.6598, 0.7971], ["O", 0.3051, 0.2195, 0.8972], ["O", 0.0226, 0.4703, 0.8015], ["O", 0.9333, 0.3593, 0.8773], ["O", 0.9504, 0.734, 0.9489], ["O", 0.0343, 0.2259, 0.8077], ["O", 0.3707, 0.9656, 0.5262], ["O", 0.4189, 0.7052, 0.8864], ["La", 0.2903, 0.0783, 0.577], ["O", 0.0942, 0.5862, 0.9838], ["Ta", 0.5027, 0.069, 0.664], ["O", 0.1197, 0.6375, 0.4325], ["O", 0.8481, 0.6325, 0.7135], ["O", 0.3102, 0.5899, 0.5786], ["Ta", 0.3866, 0.106, 0.8633], ["O", 0.9907, 0.6905, 0.785], ["Ta", 0.8749, 0.4268, 0.8323], ["O", 0.4495, 0.4172, 0.534], ["O", 0.053, 0.8113, 0.6732], ["O", 0.2632, 0.1673, 0.8226], ["O", 0.7728, 0.5342, 0.9495], ["Ta", 0.1776, 0.2143, 0.938], ["O", 0.5237, 0.2241, 0.9495], ["O", 0.8172, 0.1511, 0.7215], ["Ta", 0.9118, 0.225, 0.759], ["O", 0.2955, 0.3209, 0.4526], ["O", 0.2031, 0.9312, 0.6226], ["O", 0.2659, 0.3932, 0.6946], ["La", 0.9084, 0.1308, 0.865], ["O", 0.5332, 0.4481, 0.908], ["O", 0.5063, 0.2406, 0.6651], ["O", 0.8771, 0.0643, 0.7921], ["O", 0.4562, 0.0501, 0.6131], ["Ta", 0.1741, 0.7806, 0.6412], ["O", 0.7816, 0.7868, 0.7759]]}, "definitions": "The barrier for holes is the channel's valence edge less the insulator's, and that for electrons is the insulator's conduction edge less the channel's. By our own rule, the glass's valence edge passes over one filled level for every 20 anions, which in oxides usually puts it 0.2 to 0.7 eV under the highest, and with nitrogen can put it further. Its conduction edge passes over up to as many empty levels that are spread over fewer than ten atoms.", "run_times": ["r²SCAN and HSE06 on the channel's crystal in our DFT code (8 atoms): 44 s on 16 vCPUs (Intel Xeon).", "melt, quench and vibrations of the glass with PET-MAD, 6 runs (99 atoms): 1,501 to 2,446 s each on 4 vCPUs (AMD EPYC).", "r²SCAN relaxation of the glass in our DFT code, 6 runs (99 atoms): 170 to 598 s each on 16 vCPUs (AMD EPYC, Intel Xeon).", "levels of the glass in our DFT code, once with HSE06 and twice with dielectric-dependent PBE0, 6 runs (99 atoms): 294 to 474 s each on 16 vCPUs (AMD EPYC, Intel Xeon).", "melt and quench of the insulator on the channel with PET-MAD, 10 runs (223 atoms): 635 to 1,416 s each on 16 vCPUs (AMD EPYC, Intel Xeon).", "r²SCAN relaxation of the stack in our DFT code, 10 runs (223 atoms): 253 to 836 s each on 16 vCPUs (AMD EPYC, Intel Xeon)."]}